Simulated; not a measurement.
{"formula": "Ti5B2P", "space_group": "I4/mcm", "property": "plasma frequency and Fermi velocity", "method": {"name": "r²SCAN", "program": "The DFT code and BoltzTraP2 26.3.1", "known_error": "In our tests on 28 metals, its plasma frequencies missed the measured ones by 13% in the median and were mostly too high, most of all in the magnets Fe and FeSn, at 1.7 and 2.6 times the measured."}, "notes": ["BoltzTraP2 interpolated the bands from 354 irreducible k-points. The sums over the Fermi surface are at 300 K, without spin–orbit coupling. The plasma frequency is Drude's, unscreened. All electrons are taken to have one mean free path λ, which isn't calculated. Correlations that make electrons heavier are left out.", "These are the figures of the magnetic order that is given, and can change much with that order.", "The remaining notes are on the crystal's structure and ground state.", "r²SCAN can give a metal moments that are too large, or that the real one lacks, and can choose the wrong order."], "values": {"plasma_frequency_eV": 1.79, "rms_fermi_velocity_1e5_m_per_s": 1.6, "resistivity_times_mean_free_path_1e-16_ohm_m2": 26.7, "lowest_plasma_frequency_eV": 1.5, "highest_plasma_frequency_eV": 1.91, "resistivity_times_mean_free_path_along_best_axis_1e-16_ohm_m2": 24.6, "resistivity_times_mean_free_path_along_worst_axis_1e-16_ohm_m2": 32.4}, "structure": {"cell": {"a": 6.027, "c": 11.399}, "sites": [["Ti", "4c", 0, 0, 0], ["Ti", "16l", 0.1728, 0.6728, 0.1375], ["B", "8h", 0.3911, 0.8911, 0], ["P", "4a", 0, 0, 0.25]], "relaxed_in": "r²SCAN", "starting_structure": "a calculated one from the Alexandria database"}, "ground_state": {"method": "r²SCAN", "program": "dft", "energy_above_hull_meV_per_atom": 54, "magnetic_order": "antiferromagnetic"}, "notes_on_the_results": {"notes": ["The plasma frequency is 1.91 eV in the ab plane and 1.50 along c, with a root mean square of 1.79. On their own k-mesh, these sums have 0.62 states per eV and atom at the Fermi level.", "The resistivity times λ is 24.6 × 10⁻¹⁶ Ω m² in the ab plane and 32.4 along c, with a harmonic mean of 26.7."]}, "run_times": {"this_property": ["r²SCAN single point with band energies, 7 runs (32 atoms, 216 k-points, spin-polarised): from 41 s (bands at 30 k-points) to 3.5 min (bands at 320 k-points) on 16 vCPUs (AMD EPYC), summing to 15 min.", "BoltzTraP2, band interpolation and Boltzmann transport, 4 runs (32 atoms, 40 bands): from 6 s (60 irreducible k-points) to 7 s (354 irreducible k-points) on 4 vCPUs (Intel Xeon), summing to 26 s.", "Together these used 4.1 vCPU-hours."]}}